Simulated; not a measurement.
{"series": "dissociative adsorption, as the crystal changes (reaction: PH₂C(CH₃)₃(g) → PHC(CH₃)₃* + H*; face: (001)-β2(2×4); cover of the other sites: none; site: a threefold atom at the trench's edge and the dimer atom that it bears)", "what_changes": "the crystal", "about": "These values are gathered from the members' own records, and the series may have further members that aren't given here. A pair of members is compared in the methods that have both. The methods disagree on it if two put it in opposite orders, each by more than any stated margin, and it's otherwise too close to tell if one is within that margin. Signs are counted likewise. A percentage is null where the mean size is within the margin. Agreement between methods doesn't show that they're right.", "quantities": [{"quantity": "the barrier from the lowest earlier minimum on the surface to the saddle, in eV", "methods_and_checks": ["Plane-wave PAW DFT on slabs in the DFT code, with no zero-point terms. A learned potential proposed the structures, r²SCAN+rVV10 converged them, and any other method is a single point on those. This sort of step missed our check against measurements. Against 3 measured activation energies of hydrides' and HCl's sticking on Si(001) and Ge(001), with zero-point terms added and the lowest of our mechanisms for each, r²SCAN+rVV10 was off by 0.33 eV on average (98% of their mean size), and too low in each. On the same structures the error was 0.26 eV (77%) in HSE06-D3(BJ), 0.21 eV (62%) in rev-vdW-DF2, 0.19 eV (57%) in RPBE. An apparent activation energy of sticking is only a rough measure of the saddle's energy from the gas. RPBE has no dispersion term, so can put a state that dispersion binds, as it does a large adsorbed molecule, far too high. The methods' agreement is therefore also counted without it."], "members": [{"member": "GaAs, at a threefold atom at the trench's edge and the dimer atom that it bears (bare Ga and bare As)", "r²SCAN+rVV10": 1.32, "HSE06-D3(BJ)": 1.39, "rev-vdW-DF2": 1.26, "RPBE": 1.17, "ωB97M-V": 1.63}, {"member": "InAs, at a threefold atom at the trench's edge and the dimer atom that it bears (bare In and bare As)", "r²SCAN+rVV10": 1.28, "HSE06-D3(BJ)": 1.36, "rev-vdW-DF2": 1.23, "RPBE": 1.12}], "agreement": {"margin": 0.03, "all methods but RPBE": {"on_each_member's_sign": {"agree": 2, "disagree": 0}, "on_each_pair's_order": {"agree": 0, "disagree": 0, "too_close_to_tell": 1}}, "all methods": {"on_each_member's_sign": {"agree": 2, "disagree": 0}, "on_each_pair's_order": {"agree": 0, "disagree": 0, "too_close_to_tell": 1}}, "HSE06-D3(BJ) against r²SCAN+rVV10": {"on_each_member's_sign": {"agree": 2, "disagree": 0}, "on_each_pair's_order": {"agree": 0, "disagree": 0, "too_close_to_tell": 1}, "mean_difference": 0.075, "mean_absolute_difference_as_percent_of_the_mean_size": 5.8, "mean_absolute_difference_in_changes_between_members_as_percent_of_their_mean_size": 25.0}, "rev-vdW-DF2 against r²SCAN+rVV10": {"on_each_member's_sign": {"agree": 2, "disagree": 0}, "on_each_pair's_order": {"agree": 0, "disagree": 0, "too_close_to_tell": 1}, "mean_difference": -0.055, "mean_absolute_difference_as_percent_of_the_mean_size": 4.2, "mean_absolute_difference_in_changes_between_members_as_percent_of_their_mean_size": 25.0}, "RPBE against r²SCAN+rVV10": {"on_each_member's_sign": {"agree": 2, "disagree": 0}, "on_each_pair's_order": {"agree": 1, "disagree": 0}, "mean_difference": -0.155, "mean_absolute_difference_as_percent_of_the_mean_size": 11.9, "mean_absolute_difference_in_changes_between_members_as_percent_of_their_mean_size": 25.0}}}, {"quantity": "the largest rise on the whole way from the reactants to the products, any desorption included, in eV", "methods_and_checks": ["Plane-wave PAW DFT on slabs in the DFT code, with no zero-point terms. A learned potential proposed the structures, r²SCAN+rVV10 converged them, and any other method is a single point on those. This sort of step missed our check against measurements. Against 3 measured activation energies of hydrides' and HCl's sticking on Si(001) and Ge(001), with zero-point terms added and the lowest of our mechanisms for each, r²SCAN+rVV10 was off by 0.33 eV on average (98% of their mean size), and too low in each. On the same structures the error was 0.26 eV (77%) in HSE06-D3(BJ), 0.21 eV (62%) in rev-vdW-DF2, 0.19 eV (57%) in RPBE. An apparent activation energy of sticking is only a rough measure of the saddle's energy from the gas. RPBE has no dispersion term, so can put a state that dispersion binds, as it does a large adsorbed molecule, far too high. The methods' agreement is therefore also counted without it."], "members": [{"member": "GaAs, at a threefold atom at the trench's edge and the dimer atom that it bears (bare Ga and bare As)", "r²SCAN+rVV10": 1.32, "HSE06-D3(BJ)": 1.39, "rev-vdW-DF2": 1.26, "RPBE": 1.17, "ωB97M-V": 1.63}, {"member": "InAs, at a threefold atom at the trench's edge and the dimer atom that it bears (bare In and bare As)", "r²SCAN+rVV10": 1.28, "HSE06-D3(BJ)": 1.36, "rev-vdW-DF2": 1.23, "RPBE": 1.12}], "agreement": {"margin": 0.03, "all methods but RPBE": {"on_each_member's_sign": {"agree": 2, "disagree": 0}, "on_each_pair's_order": {"agree": 0, "disagree": 0, "too_close_to_tell": 1}}, "all methods": {"on_each_member's_sign": {"agree": 2, "disagree": 0}, "on_each_pair's_order": {"agree": 0, "disagree": 0, "too_close_to_tell": 1}}, "HSE06-D3(BJ) against r²SCAN+rVV10": {"on_each_member's_sign": {"agree": 2, "disagree": 0}, "on_each_pair's_order": {"agree": 0, "disagree": 0, "too_close_to_tell": 1}, "mean_difference": 0.075, "mean_absolute_difference_as_percent_of_the_mean_size": 5.8, "mean_absolute_difference_in_changes_between_members_as_percent_of_their_mean_size": 25.0}, "rev-vdW-DF2 against r²SCAN+rVV10": {"on_each_member's_sign": {"agree": 2, "disagree": 0}, "on_each_pair's_order": {"agree": 0, "disagree": 0, "too_close_to_tell": 1}, "mean_difference": -0.055, "mean_absolute_difference_as_percent_of_the_mean_size": 4.2, "mean_absolute_difference_in_changes_between_members_as_percent_of_their_mean_size": 25.0}, "RPBE against r²SCAN+rVV10": {"on_each_member's_sign": {"agree": 2, "disagree": 0}, "on_each_pair's_order": {"agree": 1, "disagree": 0}, "mean_difference": -0.155, "mean_absolute_difference_as_percent_of_the_mean_size": 11.9, "mean_absolute_difference_in_changes_between_members_as_percent_of_their_mean_size": 25.0}}}, {"quantity": "the saddle's energy from the gas, in eV", "methods_and_checks": ["Plane-wave PAW DFT on slabs in the DFT code, with no zero-point terms. A learned potential proposed the structures, r²SCAN+rVV10 converged them, and any other method is a single point on those. This sort of step missed our check against measurements. Against 3 measured activation energies of hydrides' and HCl's sticking on Si(001) and Ge(001), with zero-point terms added and the lowest of our mechanisms for each, r²SCAN+rVV10 was off by 0.33 eV on average (98% of their mean size), and too low in each. On the same structures the error was 0.26 eV (77%) in HSE06-D3(BJ), 0.21 eV (62%) in rev-vdW-DF2, 0.19 eV (57%) in RPBE. An apparent activation energy of sticking is only a rough measure of the saddle's energy from the gas. RPBE has no dispersion term, so can put a state that dispersion binds, as it does a large adsorbed molecule, far too high. The methods' agreement is therefore also counted without it."], "members": [{"member": "GaAs, at a threefold atom at the trench's edge and the dimer atom that it bears (bare Ga and bare As)", "r²SCAN+rVV10": -0.05, "HSE06-D3(BJ)": -0.21, "rev-vdW-DF2": 0.12, "RPBE": 0.89, "ωB97M-V": 0.24}, {"member": "InAs, at a threefold atom at the trench's edge and the dimer atom that it bears (bare In and bare As)", "r²SCAN+rVV10": 0.12, "HSE06-D3(BJ)": -0.02, "rev-vdW-DF2": 0.27, "RPBE": 0.93}], "agreement": {"margin": 0.03, "all methods but RPBE": {"on_each_member's_sign": {"agree": 0, "disagree": 1, "too_close_to_tell": 1}, "on_each_pair's_order": {"agree": 1, "disagree": 0}}, "all methods": {"on_each_member's_sign": {"agree": 0, "disagree": 1, "too_close_to_tell": 1}, "on_each_pair's_order": {"agree": 1, "disagree": 0}}, "HSE06-D3(BJ) against r²SCAN+rVV10": {"on_each_member's_sign": {"agree": 1, "disagree": 0, "too_close_to_tell": 1}, "on_each_pair's_order": {"agree": 1, "disagree": 0}, "mean_difference": -0.15, "mean_absolute_difference_as_percent_of_the_mean_size": 176.5, "mean_absolute_difference_in_changes_between_members_as_percent_of_their_mean_size": 11.8}, "rev-vdW-DF2 against r²SCAN+rVV10": {"on_each_member's_sign": {"agree": 1, "disagree": 1}, "on_each_pair's_order": {"agree": 1, "disagree": 0}, "mean_difference": 0.16, "mean_absolute_difference_as_percent_of_the_mean_size": 188.2, "mean_absolute_difference_in_changes_between_members_as_percent_of_their_mean_size": 11.8}, "RPBE against r²SCAN+rVV10": {"on_each_member's_sign": {"agree": 1, "disagree": 1}, "on_each_pair's_order": {"agree": 1, "disagree": 0}, "mean_difference": 0.875, "mean_absolute_difference_as_percent_of_the_mean_size": 1029.4, "mean_absolute_difference_in_changes_between_members_as_percent_of_their_mean_size": 76.5}}}, {"quantity": "the adsorption energy, in eV", "methods_and_checks": ["Plane-wave PAW DFT on slabs in the DFT code, with no zero-point terms. A learned potential proposed the structures, r²SCAN+rVV10 converged them, and any other method is a single point on those. This sort of step missed our check against measurements. Against 3 measured activation energies of hydrides' and HCl's sticking on Si(001) and Ge(001), with zero-point terms added and the lowest of our mechanisms for each, r²SCAN+rVV10 was off by 0.33 eV on average (98% of their mean size), and too low in each. On the same structures the error was 0.26 eV (77%) in HSE06-D3(BJ), 0.21 eV (62%) in rev-vdW-DF2, 0.19 eV (57%) in RPBE. An apparent activation energy of sticking is only a rough measure of the saddle's energy from the gas. RPBE has no dispersion term, so can put a state that dispersion binds, as it does a large adsorbed molecule, far too high. The methods' agreement is therefore also counted without it."], "members": [{"member": "GaAs, at a threefold atom at the trench's edge and the dimer atom that it bears (bare Ga and bare As)", "r²SCAN+rVV10": -1.38, "HSE06-D3(BJ)": -1.6, "rev-vdW-DF2": -1.14, "RPBE": -0.29, "ωB97M-V": -1.39}, {"member": "InAs, at a threefold atom at the trench's edge and the dimer atom that it bears (bare In and bare As)", "r²SCAN+rVV10": -1.16, "HSE06-D3(BJ)": -1.37, "rev-vdW-DF2": -0.96, "RPBE": -0.19}], "agreement": {"margin": 0.03, "all methods but RPBE": {"on_each_member's_sign": {"agree": 2, "disagree": 0}, "on_each_pair's_order": {"agree": 1, "disagree": 0}}, "all methods": {"on_each_member's_sign": {"agree": 2, "disagree": 0}, "on_each_pair's_order": {"agree": 1, "disagree": 0}}, "HSE06-D3(BJ) against r²SCAN+rVV10": {"on_each_member's_sign": {"agree": 2, "disagree": 0}, "on_each_pair's_order": {"agree": 1, "disagree": 0}, "mean_difference": -0.215, "mean_absolute_difference_as_percent_of_the_mean_size": 16.9, "mean_absolute_difference_in_changes_between_members_as_percent_of_their_mean_size": 4.5}, "rev-vdW-DF2 against r²SCAN+rVV10": {"on_each_member's_sign": {"agree": 2, "disagree": 0}, "on_each_pair's_order": {"agree": 1, "disagree": 0}, "mean_difference": 0.22, "mean_absolute_difference_as_percent_of_the_mean_size": 17.3, "mean_absolute_difference_in_changes_between_members_as_percent_of_their_mean_size": 18.2}, "RPBE against r²SCAN+rVV10": {"on_each_member's_sign": {"agree": 2, "disagree": 0}, "on_each_pair's_order": {"agree": 1, "disagree": 0}, "mean_difference": 1.03, "mean_absolute_difference_as_percent_of_the_mean_size": 81.1, "mean_absolute_difference_in_changes_between_members_as_percent_of_their_mean_size": 54.5}}}, {"quantity": "the reaction energy, in eV", "methods_and_checks": ["Plane-wave PAW DFT on slabs in the DFT code, with no zero-point terms. A learned potential proposed the structures, r²SCAN+rVV10 converged them, and any other method is a single point on those. This sort of step missed our check against measurements. Against 3 measured activation energies of hydrides' and HCl's sticking on Si(001) and Ge(001), with zero-point terms added and the lowest of our mechanisms for each, r²SCAN+rVV10 was off by 0.33 eV on average (98% of their mean size), and too low in each. On the same structures the error was 0.26 eV (77%) in HSE06-D3(BJ), 0.21 eV (62%) in rev-vdW-DF2, 0.19 eV (57%) in RPBE. An apparent activation energy of sticking is only a rough measure of the saddle's energy from the gas. RPBE has no dispersion term, so can put a state that dispersion binds, as it does a large adsorbed molecule, far too high. The methods' agreement is therefore also counted without it."], "members": [{"member": "GaAs, at a threefold atom at the trench's edge and the dimer atom that it bears (bare Ga and bare As)", "r²SCAN+rVV10": -0.93, "HSE06-D3(BJ)": -1.17, "rev-vdW-DF2": -0.71, "RPBE": 0.15, "ωB97M-V": -1.03}, {"member": "InAs, at a threefold atom at the trench's edge and the dimer atom that it bears (bare In and bare As)", "r²SCAN+rVV10": -0.68, "HSE06-D3(BJ)": -0.91, "rev-vdW-DF2": -0.47, "RPBE": 0.36}], "agreement": {"margin": 0.03, "all methods but RPBE": {"on_each_member's_sign": {"agree": 2, "disagree": 0}, "on_each_pair's_order": {"agree": 1, "disagree": 0}}, "all methods": {"on_each_member's_sign": {"agree": 0, "disagree": 2}, "on_each_pair's_order": {"agree": 1, "disagree": 0}}, "HSE06-D3(BJ) against r²SCAN+rVV10": {"on_each_member's_sign": {"agree": 2, "disagree": 0}, "on_each_pair's_order": {"agree": 1, "disagree": 0}, "mean_difference": -0.235, "mean_absolute_difference_as_percent_of_the_mean_size": 29.2, "mean_absolute_difference_in_changes_between_members_as_percent_of_their_mean_size": 4.0}, "rev-vdW-DF2 against r²SCAN+rVV10": {"on_each_member's_sign": {"agree": 2, "disagree": 0}, "on_each_pair's_order": {"agree": 1, "disagree": 0}, "mean_difference": 0.215, "mean_absolute_difference_as_percent_of_the_mean_size": 26.7, "mean_absolute_difference_in_changes_between_members_as_percent_of_their_mean_size": 4.0}, "RPBE against r²SCAN+rVV10": {"on_each_member's_sign": {"agree": 0, "disagree": 2}, "on_each_pair's_order": {"agree": 1, "disagree": 0}, "mean_difference": 1.06, "mean_absolute_difference_as_percent_of_the_mean_size": 131.7, "mean_absolute_difference_in_changes_between_members_as_percent_of_their_mean_size": 16.0}}}]}